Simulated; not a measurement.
{"formula": "C16H20CuN14", "space_group": "P-1", "property": "electric field gradients and quadrupole couplings", "method": {"name": "r²SCAN+rVV10", "program": "dft", "known_error": "In our tests on 74 crystals, none a known magnet or with a U, 83 quadrupole couplings lay typically 10% from the measured ones, but small ones can be far off, and in four salts with nearly degenerate d orbitals Fe's Mössbauer splittings were mostly 1.6 to 3 times too large."}, "notes": ["The gradients are for atoms at rest. Vzz is the tensor's principal value of largest size. A coupling is the size of eQVzz/h, for the isotope's tabulated quadrupole moment Q (Stone, IAEA, INDC(NDS)-0833, 2021). A site's number counts its element's sites in the structure's order.", "The gradients are those of the magnetic state, whose order, uneven filling of the orbitals or slight distortion can give a site a gradient or an asymmetry that the structure's symmetry forbids. Where it makes a site's atoms differ, the largest is given. An NQR line leaves out the hyperfine field of that order, which would split it.", "Our tests had no ²H, and no ¹⁴N in a molecule. Where water or a CH₃, NH₃ or NH₄ group turns, a measured coupling is an average, and can be far smaller.", "The remaining notes are on the crystal's structure and ground state.", "Without a U, the gap in r²SCAN+rVV10 of a compound with moments on an open d shell can be several times too narrow.", "r²SCAN+rVV10 can choose the wrong magnetic order, or give one to a crystal that really has none."], "caution": "Some of these results are doubtful; see the notes after them.", "structure": {"cell": {"a": 6.364, "b": 8.331, "c": 9.157, "alpha": 68.68, "beta": 80.16, "gamma": 83.18}, "sites": [["Cu", "1a", 0, 0, 0], ["C", "2i", 0.0378, 0.1808, 0.6776], ["C", "2i", 0.1437, 0.9266, 0.2879], ["C", "2i", 0.1545, 0.6976, 0.8315], ["C", "2i", 0.2514, 0.5915, 0.0847], ["C", "2i", 0.2987, 0.3693, 0.5633], ["C", "2i", 0.2982, 0.2868, 0.7446], ["C", "2i", 0.3724, 0.1224, 0.1308], ["C", "2i", 0.413, 0.0723, 0.305], ["N", "2i", 0.1082, 0.3016, 0.5416], ["N", "2i", 0.1391, 0.1558, 0.797], ["N", "2i", 0.1375, 0.7148, 0.7009], ["N", "2i", 0.1542, 0.7003, 0.9709], ["N", "2i", 0.2022, 0.0131, 0.1389], ["N", "2i", 0.2489, 0.9493, 0.3916], ["N", "2i", 0.3286, 0.5063, 0.1974], ["H", "2i", 0.0584, 0.3233, 0.4356], ["H", "2i", 0.2278, 0.8763, 0.5101], ["H", "2i", 0.2486, 0.3818, 0.8023], ["H", "2i", 0.2837, 0.5097, 0.5225], ["H", "2i", 0.319, 0.2586, 0.082], ["H", "2i", 0.3917, 0.1847, 0.3415], ["H", "2i", 0.4404, 0.3305, 0.495], ["H", "2i", 0.4544, 0.2297, 0.7769], ["H", "2i", 0.4272, 0.9889, 0.6768], ["H", "2i", 0.5154, 0.0995, 0.0545]], "relaxed_in": "r²SCAN+rVV10", "starting_structure": "a measured one from the Crystallography Open Database"}, "values": {"sites": {"Cu": {"Vzz_1e21_V_per_m2": -8.5, "asymmetry": 0.07, "Vzz_axis": "at 89° to its shortest bond (to N)", "isotope": "63Cu", "quadrupole_coupling_size_MHz": 45.2, "highest_NQR_line_MHz": 22.6}, "C1": {"Vzz_1e21_V_per_m2": 2.49, "asymmetry": 0.49}, "C2": {"Vzz_1e21_V_per_m2": 2.48, "asymmetry": 0.48}, "C3": {"Vzz_1e21_V_per_m2": -2.91, "asymmetry": 0.09}, "C4": {"Vzz_1e21_V_per_m2": -2.45, "asymmetry": 0.12}, "C5": {"Vzz_1e21_V_per_m2": 3.38, "asymmetry": 0.28}, "C6": {"Vzz_1e21_V_per_m2": 2.87, "asymmetry": 0.41}, "C7": {"Vzz_1e21_V_per_m2": 2.87, "asymmetry": 0.47}, "C8": {"Vzz_1e21_V_per_m2": 3.32, "asymmetry": 0.36}, "N1": {"Vzz_1e21_V_per_m2": -7.84, "asymmetry": 0.32, "isotope": "14N", "quadrupole_coupling_size_MHz": 3.88, "highest_NQR_line_MHz": 3.22}, "N2": {"Vzz_1e21_V_per_m2": 4.72, "asymmetry": 0.09, "isotope": "14N", "quadrupole_coupling_size_MHz": 2.33, "highest_NQR_line_MHz": 1.8}, "N3": {"Vzz_1e21_V_per_m2": -3.18, "asymmetry": 0.82, "isotope": "14N", "quadrupole_coupling_size_MHz": 1.57, "highest_NQR_line_MHz": 1.5}, "N4": {"Vzz_1e21_V_per_m2": 7.91, "asymmetry": 0.43, "isotope": "14N", "quadrupole_coupling_size_MHz": 3.91, "highest_NQR_line_MHz": 3.35}, "N5": {"Vzz_1e21_V_per_m2": 4.83, "asymmetry": 0.11, "isotope": "14N", "quadrupole_coupling_size_MHz": 2.39, "highest_NQR_line_MHz": 1.85}, "N6": {"Vzz_1e21_V_per_m2": -7.76, "asymmetry": 0.39, "isotope": "14N", "quadrupole_coupling_size_MHz": 3.84, "highest_NQR_line_MHz": 3.25}, "N7": {"Vzz_1e21_V_per_m2": -4.75, "asymmetry": 0.48, "isotope": "14N", "quadrupole_coupling_size_MHz": 2.35, "highest_NQR_line_MHz": 2.04}, "H1": {"Vzz_1e21_V_per_m2": 3.15, "asymmetry": 0.16, "isotope": "2H", "quadrupole_coupling_size_MHz": 0.218, "highest_NQR_line_MHz": 0.172}, "H2": {"Vzz_1e21_V_per_m2": 2.84, "asymmetry": 0.2, "isotope": "2H", "quadrupole_coupling_size_MHz": 0.196, "highest_NQR_line_MHz": 0.157}, "H3": {"Vzz_1e21_V_per_m2": 2.69, "asymmetry": 0.04, "isotope": "2H", "quadrupole_coupling_size_MHz": 0.186, "highest_NQR_line_MHz": 0.141}, "H4": {"Vzz_1e21_V_per_m2": 2.77, "asymmetry": 0.06, "isotope": "2H", "quadrupole_coupling_size_MHz": 0.191, "highest_NQR_line_MHz": 0.146}, "H5": {"Vzz_1e21_V_per_m2": 2.69, "asymmetry": 0.04, "isotope": "2H", "quadrupole_coupling_size_MHz": 0.186, "highest_NQR_line_MHz": 0.141}, "H6": {"Vzz_1e21_V_per_m2": 2.68, "asymmetry": 0.04, "isotope": "2H", "quadrupole_coupling_size_MHz": 0.185, "highest_NQR_line_MHz": 0.141}, "H7": {"Vzz_1e21_V_per_m2": 2.68, "asymmetry": 0.07, "isotope": "2H", "quadrupole_coupling_size_MHz": 0.185, "highest_NQR_line_MHz": 0.142}, "H8": {"Vzz_1e21_V_per_m2": 2.76, "asymmetry": 0.04, "isotope": "2H", "quadrupole_coupling_size_MHz": 0.191, "highest_NQR_line_MHz": 0.145}, "H9": {"Vzz_1e21_V_per_m2": 2.7, "asymmetry": 0.05, "isotope": "2H", "quadrupole_coupling_size_MHz": 0.187, "highest_NQR_line_MHz": 0.142}, "H10": {"Vzz_1e21_V_per_m2": 2.68, "asymmetry": 0.04, "isotope": "2H", "quadrupole_coupling_size_MHz": 0.185, "highest_NQR_line_MHz": 0.141}}}, "ground_state": {"method": "r²SCAN+rVV10", "program": "dft", "energy_above_hull_meV_per_atom": 221, "magnetic_order": "ferromagnetic", "kind_of_order_is_decided_in_this_method": false}, "notes_on_the_results": {"notes": ["By Löwdin's projections, Cu's d orbitals hold 9.31 electrons, and dxy + dx²−y² − (dxz + dyz)/2 − dz² is −0.56, with z along the axis of Vzz. These counts move charge from anions to cations, so they compare only between sites with like neighbours, and to about 0.03 electron. A positive imbalance makes Vzz more positive, but uneven p orbitals, which aren't counted, often outweigh it.", "Where the asymmetry is near 1, Vzz's sign and axis say little.", "The remaining notes are on the crystal's structure and ground state.", "Its volume ends 6% smaller than in the measured structure from which it began. The calculation leaves out thermal and zero-point expansion.", "The magnetic order is undecided, since the lowest states are too close to rank with confidence.", "The gap depends on the order: in r²SCAN+rVV10 and on the same k-points, another state, with opposed spins and no net moment, has a gap that is 0.06 eV wider."]}, "run_times": {"this_property": ["r²SCAN+rVV10 single point with electric field gradients (51 atoms, 96 k-points, spin-polarised): 87 s on 16 vCPUs (AMD EPYC).", "r²SCAN+rVV10 single point (51 atoms, 96 k-points, spin-polarised): 76 s on 16 vCPUs (AMD EPYC).", "Together these used 43 vCPU-minutes."]}}